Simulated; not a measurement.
{"formula": "TiPd2", "space_group": "I4/mmm", "property": "Raman spectrum", "method": {"name": "harmonic modes at Γ, from force constants by perturbation theory in r²SCAN", "program": "The DFT code, with our own scripts for the modes and their symmetries", "known_error": "In our tests on 8 metals, half of 23 measured Raman lines were met within 2.1%, but three were 13 to 15% off."}, "notes": ["The lines' areas aren't calculated.", "The k-points can move a metal's low modes far: in our tests a denser mesh raised one by half in one metal, and made a large imaginary one real in another.", "Wavevectors q are in the reciprocal axes of the conventional cell."], "caution": "Some of these results are doubtful; see the notes after them.", "structure": {"cell": {"a": 3.244, "c": 8.681}, "sites": [["Ti", "2a", 0, 0, 0], ["Pd", "4e", 0, 0, 0.3429]], "relaxed_in": "r²SCAN", "starting_structure": "a calculated one from the Materials Project"}, "values": {"lines_allowed_by_symmetry": 2, "strongest_line_cm-1": null, "strongest_line_percent_of_area": null, "strongest_line_efficiency_1e-9_per_cm_per_sr": null, "total_efficiency_1e-9_per_cm_per_sr": null, "lines": [{"frequency_cm-1": 137, "symmetry": "Eg", "kinetic_energy_and_motion": "Pd 100%"}, {"frequency_cm-1": 211, "symmetry": "A1g", "kinetic_energy_and_motion": "Pd 100%"}], "optical_modes_by_where_symmetry_allows_them": {"Raman": "A1g + Eg", "infrared": "A2u + Eu"}}, "ground_state": {"method": "r²SCAN", "program": "dft", "energy_above_hull_meV_per_atom": 0, "magnetic_order": "none"}, "notes_on_the_results": {"notes": ["In r²SCAN the crystal has no gap, so any laser would be in resonance.", "Its harmonic spectrum, by frozen waves, has a mode of 12i cm⁻¹ at q = (1/2, 1/2, 0), so the crystal may distort at 0 K, and all of this is for the undistorted structure."]}, "run_times": {"this_property": ["r²SCAN DFPT Γ-point phonons with their ground state (3 atoms, 4,608 k-points): 76 s on 16 vCPUs (AMD EPYC)."]}}